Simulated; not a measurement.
{"formula": "Sc5GaAl4", "space_group": "P4/mmm", "property": "relaxed structure and formation energy", "method": {"name": "r²SCAN", "program": "dft", "known_error": "On alloys and other crystals with few anions or none in our tests, it missed measured formation enthalpies by 0.05 eV per atom and volumes by 1.5% on average. Its competing phases and elements may have used any of our builds. Put on one zero, their energies agreed within 0.13 meV per atom in nine of ten, but about one magnetic run in fifty ended in another state."}, "notes": ["A learned potential took the relaxation's first steps, and DFT finished it. No distortion of lower symmetry was looked for, except any that an order of spins or orbitals brings, so the crystal may be unstable against one.", "The hull is built from a list of measured and predicted phases of these elements, in the same method. Most of those were relaxed by a learned potential and then loosely by DFT, which in a few left the potential's cell as it was.", "In our tests the cohesive energies of 22 transition metals missed by 0.4 eV per atom on average, and a compound carries its elements' errors in proportion.", "The states at the Fermi level are averaged over about 0.1 eV.", "A label such as Sc1 counts that element's sites, in the structure's order.", "The formation energy is relative to hcp Sc (ferromagnetic in r²SCAN, unlike the real metal; the moments lower that metal by about 40 meV per Sc atom), α-Ga and fcc Al.", "Our list of phases has no other structure of this formula, so none was compared."], "structure": {"cell": {"a": 3.362, "c": 16.851}, "sites": [["Sc", "1a", 0, 0, 0], ["Sc", "2g", 0, 0, 0.2005], ["Sc", "2g", 0, 0, 0.4024], ["Ga", "1d", 0.5, 0.5, 0.5], ["Al", "2h", 0.5, 0.5, 0.1003], ["Al", "2h", 0.5, 0.5, 0.3006]], "relaxed_in": "r²SCAN", "before_relaxation": {"source": "a calculated one from the Alexandria database", "space_group": "P4/mmm", "cell": {"a": 3.366, "c": 16.932}, "sites": [["Sc", "1a", 0, 0, 0], ["Sc", "2g", 0, 0, 0.2002], ["Sc", "2g", 0, 0, 0.4019], ["Ga", "1d", 0.5, 0.5, 0.5], ["Al", "2h", 0.5, 0.5, 0.1001], ["Al", "2h", 0.5, 0.5, 0.3002]]}}, "values": {"formation_energy_eV_per_atom": -0.501, "energy_above_hull_meV_per_atom": 26, "cohesive_energy_eV_per_atom": 4.24, "band_gap_eV": 0.0, "states_at_fermi_level_per_eV_per_atom": 0.4, "unenhanced_sommerfeld_coefficient_mJ_per_K2_per_mol_of_atoms": 0.94, "density_g_per_cm3": 3.51, "volume_Å3_per_atom": 19.05, "magnetic_order": "none", "dimensions_of_bonding": 3, "is_polar": false, "nearest_neighbours_Å": {"Sc–Ga": 2.89, "Sc–Al": 2.91}, "neighbours": {"Sc1": "8 Al at 2.92 Å and 6 Sc (4 at 3.36 and 2 at 3.38 Å)", "Sc2": "8 Al (4 at 2.91 and 4 at 2.92 Å) and 6 Sc (4 at 3.36, 1 at 3.38 and 1 at 3.40 Å)", "Sc3": "4 Ga at 2.89 Å, 4 Al at 2.93 Å and 6 Sc (1 at 3.29, 4 at 3.36 and 1 at 3.40 Å)", "Ga": "8 Sc at 2.89 Å [cube]", "Al1": "8 Sc at 2.92 Å [cube]", "Al2": "8 Sc (4 at 2.91 and 4 at 2.93 Å)"}, "shortest_distances_of_other_pairs_Å": {"Ga–Al": 3.36, "Ga–Ga": 3.36, "Al–Al": 3.36}, "lowest_mixture_of_other_formulas": [{"formula": "ScAl", "space_group": "Pbam", "share_of_atoms": 0.6, "formation_energy_eV_per_atom": -0.479, "structure_is_from": "OQMD"}, {"formula": "Sc3Ga2", "space_group": "I4/mcm", "share_of_atoms": 0.25, "formation_energy_eV_per_atom": -0.643, "structure_is_from": "the Materials Project"}, {"formula": "ScAl2", "space_group": "Fd-3m", "share_of_atoms": 0.15, "formation_energy_eV_per_atom": -0.53, "structure_is_from": "the Materials Project"}], "energy_above_that_mixture_meV_per_atom": 26}, "notes_on_the_results": {"notes": ["The relaxed crystal is itself among the listed phases, one from Alexandria.", "No lower state came from starting with parallel spins."]}, "run_times": {"relaxation_and_ground_state": ["The learned potential PET-MAD, first guess at the structure, which DFT may not use (10 atoms): 14 s on 4 vCPUs (AMD EPYC).", "r²SCAN single point, 5 runs (10 atoms): from 10 s (256 k-points, light settings) to 17 s (256 k-points, spin-polarised, light settings) on 4 vCPUs (AMD EPYC), summing to 70 s.", "r²SCAN relaxation, 2 runs (10 atoms, 5 steps): 7 s (256 k-points) and 10 s (484 k-points) on 16 vCPUs (AMD EPYC).", "r²SCAN single point with band energies (10 atoms, 256 k-points, bands at 141 k-points): 6 s on 16 vCPUs (AMD EPYC).", "Together these used 12 vCPU-minutes."]}}